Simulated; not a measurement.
{"material": "amorphous SiO₂/largely crystalline HfO₂ with an oxide layer of 75% Ta and 25% Dy", "family": "dipole layers between amorphous silica and largely crystalline hafnia", "design": {"dopant": "Dy", "codopant": "Ta", "share": 75}, "added_cations_1e14_per_cm2": {"Dy": 1.81, "Ta": 5.44}, "method": "Learned potentials made this structure. NEP89 quenched the two films, and PET-MAD relaxed them, and then, with every mass set to 25 u, melted the middle of the stack at 5000 K, held it at 3200 K for 4.5 ps, cooled it to 1400 K in 9 ps and then to 100 K, and relaxed it. r²SCAN in our DFT code at 500 eV (PAW, Γ point, dipole correction) then relaxed it for up to 12 steps, towards 0.12 eV/Å. Atoms tagged 0 stayed where the potentials put them, and those tagged 2 moved as one body. The undoped stacks' and crystalline oxides' values were calculated beforehand in our DFT code, with the same PAW files. A threshold shift is the vacuum step of a blank, which is the same stack with a layer of HfO₂, less this stack's. The learned potential is poor for open 4f shells, so it melted Y in place of Dy, and only the DFT relaxation tells the two apart. There Dy is trivalent, with its 4f electrons held in the core, so their levels are left out of the gap.", "check_against_measurements": "This method missed its check: for six elements, differences between mean shifts were 0.32 V off, where 0.25 was allowed and predicting no change gives 0.44. That supports a large change's direction, and not its size. The other quantities are unchecked. Measured with Dy alone, in other stacks: about −0.25 V from a 1 nm cap, of which an unknown share reached the interface (Van Elshocht et al., Journal of Vacuum Science and Technology B 27, 209, 2009).", "limits": "There is no silicon channel, gate metal or fixed charge, and the layer was put at the interface by hand. The potentials have no explicit long-range electrostatics. PET-MAD's energies favour large dipoles more than r²SCAN's do, so it probably exaggerates differences between layers. The slab's free faces can set its gap. The melt's height is fixed by an assumed volume for each oxide, which the added thickness mostly repeats.", "note": "This is one small glass. Its step scatters from glass to glass by 0.6 to 1.2 V, depending on the layer, so only the mean of many is a prediction. A state's shares are as our DFT code divides it among the atoms, and another division would give other shares.", "caution": "Some of these results are doubtful; see the notes after them.", "zero_of_the_shifts": "The blank only adds HfO₂ to HfO₂, which should shift nothing, yet its vacuum step lies 0.26 ± 0.05 V from that of the stack with no layer, for an unknown cause. So the zero of these shifts is unsure by about that much, and those from the blank were mostly more negative than the measured ones. This layer's mean shift is negative from the blank and positive from the stack with no layer, so the calculation doesn't show which way it moves a threshold.", "threshold_shift_of_all_cells_V": {"mean": -0.129, "standard_error": 0.079, "cells": 127, "mean_from_the_stack_with_no_layer": 0.136}, "r2SCAN": {"vacuum_step_hafnia_less_silica_eV": -2.599, "slab_gap_eV": 2.389, "highest_filled_state_shares": {"Si": 0.06, "O": 0.94, "Hf": 0.0, "Dy": 0.0, "Ta": 0.0}, "lowest_empty_state_shares": {"Si": 0.0, "O": 0.37, "Hf": 0.33, "Dy": 0.0, "Ta": 0.3}, "threshold_shift_V": 0.746, "largest_force_left_eV_per_angstrom": 0.141, "dopants": {"Dy": {"effective_coordination_number": 5.23, "oxygen_bond_angstrom": 2.225, "share_of_its_oxygens_on_Si": 0.45, "share_of_its_oxygens_on_Hf": 0.36}, "Ta": {"effective_coordination_number": 4.89, "oxygen_bond_angstrom": 1.924, "share_of_its_oxygens_on_Si": 0.31, "share_of_its_oxygens_on_Hf": 0.5}}, "Si_O_Si_bridges": 40, "oxygens_on_one_Si": 15, "O_O_bonds": 0}, "structure_from_the_learned_potentials": {"cell_angstrom": [10.5, 10.5, 29.0], "elements": "Si Si Si O O O O O Si O O O O O O O O O Si O Si O O O Si O O O O O Si O Si O O Si Si O Si Si Si O O O Si O O O Si O O Si O Si Si O O O O O O O O Si O O O Si Si O Si Si Hf O O Hf Hf O Hf O O O O O O Hf O Hf O Hf Hf O O Hf Hf O O O O Hf O O Hf O O O O Hf Hf Hf O Hf O O O O O Hf O O O O O Hf O Hf Hf O Hf O O O Hf O Hf O O O O O Hf O O O O Dy O Ta O O O O O O Ta O O O Ta O Ta O O O Ta O O O Ta Dy", "tags": "10100011001001011011010010101011010110001111011001101101000110010101100012212221222112122222121212221112112111221111212111212122111122222121112111111111111111111111111111", "positions_angstrom": [[2.699, 7.872, 12.616], [5.356, 6.507, 5.663], [5.355, 1.994, 9.036], [4.18, 5.397, 5.502], [1.628, 4.806, 5.43], [1.114, 8.47, 7.597], [6.619, 7.923, 16.588], [5.047, 9.546, 15.022], [8.049, 5.33, 5.875], [6.78, 2.412, 8.328], [8.52, 2.306, 14.068], [6.089, 2.103, 5.811], [2.906, 4.525, 7.726], [5.102, 1.625, 14.869], [0.042, 10.028, 5.798], [8.347, 3.689, 11.752], [2.886, 7.667, 14.173], [6.75, 5.894, 5.07], [2.644, 5.644, 8.82], [4.562, 0.311, 12.688], [1.043, 8.726, 6.005], [5.628, 7.826, 9.537], [2.514, 9.02, 5.446], [9.442, 9.755, 8.131], [0.659, 1.931, 9.329], [4.476, 9.098, 7.349], [10.163, 9.615, 12.444], [7.927, 3.803, 6.383], [8.384, 8.666, 14.034], [8.487, 1.21, 6.58], [9.453, 3.916, 10.584], [0.888, 0.775, 10.564], [0.017, 8.71, 8.755], [2.129, 9.342, 12.22], [3.513, 2.834, 5.789], [9.98, 8.744, 13.807], [7.593, 2.744, 12.842], [0.571, 7.324, 5.344], [4.574, 1.642, 6.162], [4.758, 7.742, 8.183], [4.349, 0.357, 14.313], [9.694, 2.52, 9.838], [5.391, 0.785, 10.127], [3.695, 3.522, 12.441], [0.358, 5.767, 5.783], [1.777, 3.007, 9.448], [0.776, 8.836, 10.137], [5.62, 6.753, 7.246], [9.351, 6.058, 8.309], [1.23, 6.039, 9.503], [8.974, 4.989, 9.467], [4.083, 9.208, 5.768], [3.116, 5.101, 10.402], [1.475, 5.488, 11.006], [9.804, 0.37, 7.002], [9.53, 7.461, 9.032], [4.896, 7.964, 5.044], [0.142, 5.61, 7.404], [4.504, 1.344, 7.767], [6.935, 1.465, 12.129], [0.264, 4.534, 11.428], [0.369, 1.413, 7.707], [4.37, 0.25, 5.345], [4.36, 4.216, 11.181], [9.456, 5.36, 5.048], [1.794, 6.618, 12.069], [3.315, 7.041, 8.35], [0.864, 9.879, 11.354], [5.804, 0.44, 11.648], [8.207, 6.273, 7.195], [3.06, 4.377, 6.103], [7.349, 2.369, 6.792], [4.59, 5.137, 19.674], [9.926, 5.342, 23.9], [6.43, 8.148, 23.955], [6.66, 7.847, 18.705], [1.18, 9.3, 23.524], [9.928, 0.092, 23.901], [8.177, 4.049, 23.529], [10.383, 7.14, 13.82], [1.178, 7.83, 22.134], [1.177, 5.305, 21.942], [2.927, 5.342, 23.896], [9.554, 3.975, 16.215], [6.883, 3.04, 16.593], [2.928, 1.466, 22.426], [8.194, 5.515, 14.386], [8.18, 9.299, 23.529], [6.425, 2.899, 23.956], [6.427, 1.463, 22.431], [1.178, 4.05, 23.524], [8.176, 2.578, 22.142], [2.94, 1.263, 20.255], [2.929, 6.716, 22.426], [8.216, 5.047, 19.918], [4.686, 0.055, 21.943], [4.606, 3.712, 18.168], [2.929, 8.152, 23.951], [4.684, 5.306, 21.944], [4.678, 4.049, 23.526], [1.302, 6.376, 18.411], [8.118, 6.327, 18.39], [8.136, 0.149, 19.754], [8.179, 7.829, 22.14], [4.727, 8.662, 18.526], [6.543, 3.985, 19.696], [8.177, 5.302, 21.946], [1.296, 0.016, 19.794], [8.426, 2.009, 16.021], [9.932, 7.415, 18.414], [4.681, 7.83, 22.138], [9.926, 1.463, 22.428], [1.192, 3.539, 18.159], [9.83, 3.976, 19.878], [0.148, 1.553, 16.055], [2.91, 9.189, 20.032], [8.177, 0.053, 21.946], [6.27, 2.459, 18.367], [6.428, 5.34, 23.903], [9.946, 6.53, 20.28], [5.99, 7.556, 13.859], [0.17, 9.406, 15.111], [1.176, 0.055, 21.942], [1.594, 10.203, 16.177], [9.931, 8.151, 23.952], [4.718, 10.292, 19.833], [4.682, 9.3, 23.526], [1.176, 2.578, 22.134], [1.09, 4.928, 19.839], [6.256, 6.507, 20.21], [6.42, 1.288, 20.262], [9.988, 0.835, 20.25], [6.43, 6.713, 22.43], [4.679, 2.58, 22.136], [9.927, 6.714, 22.427], [6.429, 0.09, 23.905], [2.93, 0.092, 23.894], [6.382, 3.695, 13.402], [2.926, 2.902, 23.95], [7.602, 0.122, 15.756], [3.046, 2.479, 18.449], [3.017, 6.522, 20.299], [9.928, 2.901, 23.953], [8.059, 1.364, 18.166], [7.397, 6.703, 11.972], [4.317, 7.351, 15.641], [2.628, 8.529, 16.872], [5.911, 7.704, 11.397], [2.797, 0.299, 14.796], [6.522, 9.325, 20.07], [4.695, 1.119, 18.284], [4.932, 3.314, 9.94], [4.103, 7.827, 11.805], [1.845, 0.764, 17.966], [2.854, 7.755, 18.671], [0.788, 8.897, 18.702], [6.493, 9.457, 11.646], [2.77, 2.859, 16.243], [0.892, 3.27, 16.32], [1.126, 4.71, 14.993], [6.926, 9.038, 15.129], [9.934, 6.846, 16.471], [5.348, 5.443, 11.693], [2.895, 3.941, 19.98], [6.556, 5.668, 13.454], [5.128, 5.447, 14.801], [4.124, 6.356, 18.016], [8.516, 8.906, 18.677], [9.97, 5.734, 15.044], [4.242, 3.478, 14.541]]}, "structure_after_r2SCAN": {"cell_angstrom": [10.5, 10.5, 29.0], "elements": "Si Si Si O O O O O Si O O O O O O O O O Si O Si O O O Si O O O O O Si O Si O O Si Si O Si Si Si O O O Si O O O Si O O Si O Si Si O O O O O O O O Si O O O Si Si O Si Si Hf O O Hf Hf O Hf O O O O O O Hf O Hf O Hf Hf O O Hf Hf O O O O Hf O O Hf O O O O Hf Hf Hf O Hf O O O O O Hf O O O O O Hf O Hf Hf O Hf O O O Hf O Hf O O O O O Hf O O O O Dy O Ta O O O O O O Ta O O O Ta O Ta O O O Ta O O O Ta Dy", "tags": "10100011001001011011010010101011010110001111011001101101000110010101100012212221222112122222121212221112112111221111212111212122111122222121112111111111111111111111111111", "positions_angstrom": [[2.668, 7.761, 12.531], [5.356, 6.507, 5.663], [5.365, 1.992, 9.001], [4.18, 5.397, 5.502], [1.628, 4.806, 5.43], [1.114, 8.47, 7.597], [6.725, 8.251, 16.296], [5.026, 9.643, 14.659], [8.049, 5.33, 5.875], [6.78, 2.412, 8.328], [8.664, 2.366, 13.831], [6.089, 2.103, 5.811], [2.906, 4.525, 7.726], [5.104, 1.684, 14.726], [0.042, 10.028, 5.798], [8.24, 3.774, 11.597], [2.872, 7.568, 14.094], [6.75, 5.894, 5.07], [2.626, 5.653, 8.8], [4.42, 0.504, 12.491], [1.043, 8.726, 6.005], [5.624, 7.918, 9.523], [2.514, 9.02, 5.446], [9.442, 9.755, 8.131], [0.642, 1.99, 9.3], [4.476, 9.098, 7.349], [10.278, 10.031, 12.385], [7.927, 3.803, 6.383], [8.409, 8.936, 13.772], [8.487, 1.21, 6.58], [9.457, 3.866, 10.522], [1.178, 0.838, 10.422], [0.017, 8.71, 8.755], [2.131, 9.259, 12.172], [3.513, 2.834, 5.789], [10.014, 9.08, 13.667], [7.614, 2.79, 12.707], [0.571, 7.324, 5.344], [4.574, 1.642, 6.162], [4.758, 7.742, 8.183], [4.263, 0.5, 14.117], [9.647, 2.376, 9.935], [5.418, 0.751, 10.031], [3.727, 3.58, 12.404], [0.358, 5.767, 5.783], [1.508, 3.281, 9.449], [0.71, 8.895, 10.156], [5.62, 6.753, 7.246], [9.351, 6.058, 8.309], [1.228, 6.056, 9.509], [9.01, 4.908, 9.381], [4.083, 9.208, 5.768], [3.14, 5.085, 10.354], [1.465, 5.352, 10.945], [9.804, 0.37, 7.002], [9.538, 7.452, 9.043], [4.896, 7.964, 5.044], [0.142, 5.61, 7.404], [4.504, 1.344, 7.767], [6.883, 1.518, 12.078], [0.191, 4.512, 11.452], [0.369, 1.413, 7.707], [4.37, 0.25, 5.345], [4.391, 4.24, 11.125], [9.456, 5.36, 5.048], [1.8, 6.466, 12.043], [3.315, 7.041, 8.35], [0.985, 9.994, 11.279], [5.75, 0.508, 11.571], [8.207, 6.273, 7.195], [3.06, 4.377, 6.103], [7.349, 2.369, 6.792], [4.819, 5.56, 19.414], [10.105, 5.825, 23.588], [6.609, 8.632, 23.643], [6.822, 8.298, 18.402], [1.359, 9.783, 23.212], [10.107, 0.574, 23.589], [8.356, 4.532, 23.217], [10.461, 7.495, 13.579], [1.357, 8.313, 21.822], [1.356, 5.788, 21.63], [3.106, 5.825, 23.583], [9.66, 4.196, 16.011], [6.968, 3.325, 16.235], [3.107, 1.949, 22.113], [8.373, 5.669, 14.144], [8.359, 9.782, 23.216], [6.604, 3.382, 23.644], [6.606, 1.946, 22.118], [1.357, 4.533, 23.211], [8.355, 3.061, 21.83], [3.101, 1.72, 19.968], [3.108, 7.199, 22.113], [8.408, 5.546, 19.608], [4.866, 0.538, 21.631], [4.791, 4.171, 17.883], [3.108, 8.635, 23.639], [4.862, 5.789, 21.632], [4.858, 4.532, 23.214], [1.507, 6.948, 18.173], [8.292, 6.8, 18.076], [8.294, 0.574, 19.462], [8.358, 8.312, 21.827], [4.923, 9.182, 18.219], [6.759, 4.446, 19.377], [8.356, 5.785, 21.633], [1.433, 0.478, 19.467], [8.559, 2.276, 15.793], [10.094, 7.891, 18.044], [4.86, 8.313, 21.825], [10.105, 1.946, 22.116], [1.36, 4.048, 17.876], [10.025, 4.486, 19.607], [0.241, 1.801, 15.873], [3.018, 9.632, 19.668], [8.356, 0.536, 21.634], [6.43, 2.902, 18.064], [6.606, 5.823, 23.59], [10.117, 7.054, 19.95], [6.056, 7.614, 13.617], [0.108, 9.653, 15.056], [1.356, 0.538, 21.629], [1.545, 10.482, 16.094], [10.11, 8.634, 23.639], [4.876, 10.768, 19.53], [4.861, 9.783, 23.214], [1.355, 3.062, 21.822], [1.289, 5.43, 19.528], [6.466, 6.967, 19.934], [6.588, 1.748, 19.961], [10.141, 1.304, 19.958], [6.608, 7.196, 22.117], [4.858, 3.063, 21.824], [10.106, 7.197, 22.115], [6.608, 0.573, 23.592], [3.108, 0.575, 23.582], [6.48, 3.754, 13.374], [3.105, 3.385, 23.637], [7.633, 0.388, 15.565], [3.208, 2.952, 18.166], [3.239, 6.963, 20.008], [10.108, 3.384, 23.641], [8.218, 1.782, 17.887], [7.451, 6.764, 11.777], [4.492, 7.487, 15.37], [2.783, 8.858, 16.629], [5.913, 7.774, 11.38], [2.736, 0.468, 14.642], [6.67, 9.781, 19.792], [4.86, 1.59, 18.004], [4.924, 3.286, 9.915], [4.077, 7.746, 11.729], [2.018, 1.263, 17.71], [3.158, 8.174, 18.36], [0.752, 9.576, 18.165], [6.436, 9.542, 11.709], [2.895, 3.196, 16.047], [0.98, 3.542, 16.082], [1.188, 4.884, 14.681], [6.951, 9.371, 14.837], [10.137, 7.036, 16.219], [5.428, 5.433, 11.605], [3.078, 4.42, 19.691], [6.69, 5.721, 13.276], [5.328, 5.573, 14.697], [4.464, 6.809, 17.772], [8.632, 9.347, 18.369], [10.134, 6.02, 14.718], [4.41, 3.621, 14.444]]}, "notes_on_the_results": {"known_limit": "Where our DFT code holds a lanthanide's 4f shell in the core, it uses pslibrary's PAW files with an added f projector. That projector was set by agreement with VASP, so a repeat in VASP isn't wholly independent. "}, "run_times": ["melt and quench of 2 cells with the learned potential PET-MAD, 64 runs (170 atoms): 2,599 to 6,915 s each on 4 vCPUs (AMD EPYC, Intel Xeon).", "r²SCAN relaxation in our DFT code, 128 runs (170 atoms): 125 to 1,267 s each on 16 vCPUs (AMD EPYC, Intel Xeon).", "HSE06 single point in our DFT code, 4 runs (170 atoms): 543 to 1,200 s each on 16 vCPUs (AMD EPYC, Intel Xeon)."]}